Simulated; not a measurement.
{"series": "Core levels of the products of the adsorption of HI on α-Al₂O₃(0001)", "what_changes": "how the surface is ended", "about": "These values are gathered from the members' own records, and the series may have further members that aren't given here. A pair of members is compared in the methods that have both. The methods disagree on it if two put it in opposite orders, each by more than any stated margin, and it's otherwise too close to tell if one is within that margin. Signs are counted likewise. A percentage is null where the mean size is within the margin. Agreement between methods doesn't show that they're right.", "quantities": [{"quantity": "I 3d5/2 binding energy from the clean face's vacuum level, in eV", "methods_and_checks": ["Plane-wave PAW DFT in VASP 6.6.1, as the difference of total energies with and without a core hole, corrected on a surface for the hole's periodic images. Each functional takes the same structure, which r²SCAN+rVV10 in our DFT code relaxed, mostly from a learned potential's proposal. Each element's binding energies are tied to one measured line, so the functionals' agreement on their size shows little, and it's their changes between members that test them. The runs have a frozen core, and on our test molecules r²SCAN's 2p shifts of Al, Si, P and S were on average 6 to 7% larger than all-electron PySCF's, by up to 0.6 eV, and some metals' were off by as large a share or more. A small shift whose initial- and final-state parts nearly cancel can be off by a larger one. A member with unlike atoms of an element gives the sort that its note names. Unless the quantity names an element, that atom can be of another element from one member to the next, as the one that binds comes first. Outside metals each face has its own zero, its vacuum level, so a change of binding energy between faces includes that of their potentials, and spectra wouldn't show it as it stands. Members can differ in their site and coverage, and their own records have the known errors."], "members": [{"member": "bare α-Al₂O₃(0001)", "note": "3d5/2 of I, bonded to Al of the surface; its sort is unchecked against measurements", "r²SCAN": 624.34, "HSE06": 624.34, "PBEsol": 624.4}, {"member": "hydroxylated α-Al₂O₃(0001), with 15.3 bridging OH per nm²", "note": "3d5/2 of I (which has no bond to the surface); its sort is unchecked against measurements", "r²SCAN": 622.66, "HSE06": 622.61, "PBEsol": 622.77}], "agreement": {"margin": 0.1, "all methods": {"on_each_member's_sign": {"agree": 2, "disagree": 0}, "on_each_pair's_order": {"agree": 1, "disagree": 0}}, "HSE06 against r²SCAN": {"on_each_member's_sign": {"agree": 2, "disagree": 0}, "on_each_pair's_order": {"agree": 1, "disagree": 0}, "mean_difference": -0.025, "mean_absolute_difference_as_percent_of_the_mean_size": 0.0, "mean_absolute_difference_in_changes_between_members_as_percent_of_their_mean_size": 3.0}, "PBEsol against r²SCAN": {"on_each_member's_sign": {"agree": 2, "disagree": 0}, "on_each_pair's_order": {"agree": 1, "disagree": 0}, "mean_difference": 0.085, "mean_absolute_difference_as_percent_of_the_mean_size": 0.0, "mean_absolute_difference_in_changes_between_members_as_percent_of_their_mean_size": 3.0}}}, {"quantity": "shift from free HI's I bonded to H, in eV", "methods_and_checks": ["Plane-wave PAW DFT in VASP 6.6.1, as the difference of total energies with and without a core hole, corrected on a surface for the hole's periodic images. Each functional takes the same structure, which r²SCAN+rVV10 in our DFT code relaxed, mostly from a learned potential's proposal. Each element's binding energies are tied to one measured line, so the functionals' agreement on their size shows little, and it's their changes between members that test them. The runs have a frozen core, and on our test molecules r²SCAN's 2p shifts of Al, Si, P and S were on average 6 to 7% larger than all-electron PySCF's, by up to 0.6 eV, and some metals' were off by as large a share or more. A small shift whose initial- and final-state parts nearly cancel can be off by a larger one. A member with unlike atoms of an element gives the sort that its note names. Unless the quantity names an element, that atom can be of another element from one member to the next, as the one that binds comes first. Outside metals each face has its own zero, its vacuum level, so a change of binding energy between faces includes that of their potentials, and spectra wouldn't show it as it stands. Members can differ in their site and coverage, and their own records have the known errors."], "members": [{"member": "bare α-Al₂O₃(0001)", "note": "3d5/2 of I, bonded to Al of the surface; counted from free HI's I bonded to H; its sort is unchecked against measurements", "r²SCAN": -3.23, "HSE06": -3.22, "PBEsol": -3.16}, {"member": "hydroxylated α-Al₂O₃(0001), with 15.3 bridging OH per nm²", "note": "3d5/2 of I (which has no bond to the surface); counted from free HI's I bonded to H; its sort is unchecked against measurements", "r²SCAN": -4.91, "HSE06": -4.95, "PBEsol": -4.79}], "agreement": {"margin": 0.1, "all methods": {"on_each_member's_sign": {"agree": 2, "disagree": 0}, "on_each_pair's_order": {"agree": 1, "disagree": 0}}, "HSE06 against r²SCAN": {"on_each_member's_sign": {"agree": 2, "disagree": 0}, "on_each_pair's_order": {"agree": 1, "disagree": 0}, "mean_difference": -0.015, "mean_absolute_difference_as_percent_of_the_mean_size": 0.6, "mean_absolute_difference_in_changes_between_members_as_percent_of_their_mean_size": 3.0}, "PBEsol against r²SCAN": {"on_each_member's_sign": {"agree": 2, "disagree": 0}, "on_each_pair's_order": {"agree": 1, "disagree": 0}, "mean_difference": 0.095, "mean_absolute_difference_as_percent_of_the_mean_size": 2.3, "mean_absolute_difference_in_changes_between_members_as_percent_of_their_mean_size": 3.0}}}, {"quantity": "shift from the substrate's own line, of a surface atom that the species has changed, in eV", "methods_and_checks": ["Plane-wave PAW DFT in VASP 6.6.1, as the difference of total energies with and without a core hole, corrected on a surface for the hole's periodic images. Each functional takes the same structure, which r²SCAN+rVV10 in our DFT code relaxed, mostly from a learned potential's proposal. Each element's binding energies are tied to one measured line, so the functionals' agreement on their size shows little, and it's their changes between members that test them. The runs have a frozen core, and on our test molecules r²SCAN's 2p shifts of Al, Si, P and S were on average 6 to 7% larger than all-electron PySCF's, by up to 0.6 eV, and some metals' were off by as large a share or more. A small shift whose initial- and final-state parts nearly cancel can be off by a larger one. A member with unlike atoms of an element gives the sort that its note names. Unless the quantity names an element, that atom can be of another element from one member to the next, as the one that binds comes first. Outside metals each face has its own zero, its vacuum level, so a change of binding energy between faces includes that of their potentials, and spectra wouldn't show it as it stands. Members can differ in their site and coverage, and their own records have the known errors."], "members": [{"member": "bare α-Al₂O₃(0001)", "note": "2p3/2 of surface Al bonded to 3 O, and to I of the species; its sort is unchecked against measurements", "r²SCAN": -0.08, "HSE06": -0.02, "PBEsol": 0.01}, {"member": "hydroxylated α-Al₂O₃(0001), with 15.3 bridging OH per nm²", "note": "1s of surface O bonded to 2 H and 2 Al; its sort is unchecked against measurements", "r²SCAN": 3.28, "HSE06": 3.31, "PBEsol": 3.07}], "agreement": {"margin": 0.1, "all methods": {"on_each_member's_sign": {"agree": 1, "disagree": 0, "too_close_to_tell": 1}, "on_each_pair's_order": {"agree": 1, "disagree": 0}}, "HSE06 against r²SCAN": {"on_each_member's_sign": {"agree": 1, "disagree": 0, "too_close_to_tell": 1}, "on_each_pair's_order": {"agree": 1, "disagree": 0}, "mean_difference": 0.045, "mean_absolute_difference_as_percent_of_the_mean_size": 2.7, "mean_absolute_difference_in_changes_between_members_as_percent_of_their_mean_size": 0.9}, "PBEsol against r²SCAN": {"on_each_member's_sign": {"agree": 1, "disagree": 0, "too_close_to_tell": 1}, "on_each_pair's_order": {"agree": 1, "disagree": 0}, "mean_difference": -0.06, "mean_absolute_difference_as_percent_of_the_mean_size": 8.9, "mean_absolute_difference_in_changes_between_members_as_percent_of_their_mean_size": 8.9}}}]}